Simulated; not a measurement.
{"formula": "CaMg(CO3)2", "space_group": "R-3", "property": "relaxed structure and ground state", "method": {"name": "PBEsol", "program": "dft", "in_general": "The crystal is relaxed with density functional theory in a plane-wave PAW code, using PBEsol, a GGA functional, with spin. DFT starts from a learned potential's guess (PET-MAD or PET-OMat) where that lies near the starting structure, and from the starting structure too where the guess goes far. A few collinear magnetic orders are tried wherever a moment survives, and the relaxation keeps the starting symmetry unless such an order lowers it. All this is at 0 K, for perfectly ordered crystals, without zero-point energy, spin–orbit coupling, a Hubbard U or long-range dispersion forces."}, "structure": {"cell": {"a": 4.812, "c": 15.891}, "sites": [["Ca", "3a", 0, 0, 0], ["Mg", "3b", 0, 0, 0.5], ["C", "6c", 0, 0, 0.2429], ["O", "18f", 0.0319, 0.2824, 0.244]], "relaxed_in": "PBEsol", "starting_structure": "a measured one from the Crystallography Open Database", "before_relaxation": {"space_group": "R-3", "cell": {"a": 4.807, "c": 16.002}, "sites": [["Ca", "3a", 0, 0, 0], ["Mg", "3b", 0, 0, 0.5], ["C", "6c", 0, 0, 0.2429], ["O", "18f", 0.0354, 0.2834, 0.2439]]}}, "values": {"volume_Å3_per_atom": 10.62, "density_g_per_cm3": 2.88, "formation_energy_eV_per_atom": -2.236, "band_gap_eV": 5.08, "least_direct_gap_eV": 5.49, "magnetic_order": "none"}, "measured": ["Measured at 297 K: a = 4.807 Å and c = 16.002 Å (Reeder and Markgraf, American Mineralogist 71, 795, 1986; COD 9001004). The relaxed volume is 0.5% smaller. In the measured cell, the relaxed fractional coordinates put every atom within 0.02 Å of its measured place."], "notes_on_the_results": {"notes": ["Relaxed CaMg(CO₃)₂: space group R-3, 10 atoms in the primitive cell, 10.62 Å³ per atom, 2.88 g/cm³", "Neighbours: Ca has 6 O at 2.37 Å [CaO₆ octahedron]. Mg has 6 O at 2.09 Å [MgO₆ octahedron]. C has 3 O at 1.29 Å. O has 1 C at 1.29 Å, 1 Mg at 2.09 Å and 1 Ca at 2.37 Å. The shortest Ca–Mg distance is 3.84 Å.", "Formation energy: −2.236 eV per atom, from fcc Ca (space group Fm-3m), hcp Mg (space group P6_3/mmc), graphite (space group P6_3/mmc) and O₂ molecules.", "Magnetism: no moments survive from a start with parallel spins.", "Band gap (PBEsol): 5.08 eV, indirect, from a point near k = (0.56, −0.13, 0.56) to the zone-boundary point k = (0, 0, 1.5). The least direct gap is 5.49 eV, at the zone-boundary point k = (0, 0.5, 1). Here k is in the reciprocal axes of the conventional cell."]}, "run_times": {"this_calculation": ["PBEsol single point, 2 runs (10 atoms): 10 s (98 k-points, spin-polarised) and 11 s (432 k-points) on 4 vCPUs (Intel Xeon).", "PBEsol relaxation (10 atoms, 98 k-points, 7 steps): 12 s on 4 vCPUs (Intel Xeon).", "PBEsol single point with band energies, 3 runs (10 atoms, 98 k-points): from 7 s (bands at 140 k-points) to 11 s (bands at 26 k-points) on 4 vCPUs (Intel Xeon), summing to 26 s.", "Together these used 3.9 vCPU-minutes."]}}